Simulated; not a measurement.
{"formula": "VCr2Mn3", "space_group": "P4/mmm", "property": "magnetic moments under pressure", "method": {"name": "r²SCAN, from cells of slightly less and more volume with the shape and atoms relaxed, at 0 K", "program": "dft", "known_error": "In our tests of r²SCAN on three strongly magnetic metals, the net moment's fall with pressure was within 12% of the measured one in two of them, but three times too small in YFe₂, and in 29 crystals whose d ln m/d ln V was 1 or more, another meta-GGA found no magnetic order in half, and typically differed by a factor of two in the rest."}, "notes": ["r²SCAN can give V, Cr or Mn moments that are too large, or that the real metal lacks, and may then make it far too soft. In one test, on ten metals in which a third or more of the atoms were of those elements and had at least 1 μB, three bulk moduli were 24 to 43% below the measured ones, and the rest within 18%.", "The remaining notes are on the crystal's structure and ground state.", "r²SCAN can give a metal moments that are too large, or that the real one lacks, and can choose the wrong order.", "r²SCAN's large moments on Cr or Mn made several metals' volumes over 5% too large in our tests."], "structure": {"cell": {"a": 3.033, "c": 9.084}, "sites": [["V", "1a", 0, 0, 0], ["Cr", "2g", 0, 0, 0.3328], ["Mn", "1d", 0.5, 0.5, 0.5], ["Mn", "2h", 0.5, 0.5, 0.1623]], "relaxed_in": "r²SCAN", "starting_structure": "a calculated one from the Alexandria database"}, "values": {"log_moment_slope_with_log_volume": 0.96, "hydrostatic_bulk_modulus_GPa": 92.3}, "ground_state": {"method": "r²SCAN", "program": "dft", "energy_above_hull_meV_per_atom": 0, "magnetic_order": "ferrimagnetic"}, "notes_on_the_results": {"notes": ["With 2% less and more volume (steps of 0.02 in ln V), and the shape and atoms relaxed, in the same magnetic order, the pressure changes by +1.92 and −1.78 GPa, which is a bulk modulus of 92.3 GPa. Each 1% of volume changes a by 0.35% and c by 0.30%.", "The integral of the spin density's size, which is 3.29 μB per atom, changes by −1.96% when squeezed and by +1.87% when stretched, so d ln m/d ln V is 0.96. The net moment changes by +0.039 and −0.042 μB per formula unit."]}, "run_times": {"this_property": ["r²SCAN relaxation in a fixed cell, 5 runs (6 atoms, 1,024 k-points, spin-polarised): from 5 s (1 step) to 20 s (4 steps) on 16 vCPUs, summing to 56 s."]}}